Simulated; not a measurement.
{"subject": "A step of wet etching: the Si–Si bond of Si(SiH₃)₃–SiH₃, attacked in water by water, with 3 further water molecules", "context": "The cluster is a free molecule that stands for one site of silicon, with no lattice to hold it. The etchant is met in rinses and every aqueous bath. Clusters and etchants are crossed systematically, so this needn't be a workable etch, and one step's rate isn't a film's etch rate.", "cluster_smiles": "[SiH3][Si:1]([SiH3])([SiH3])[SiH3:2]", "etchant_smiles": "[OH2:3]", "numbered_atoms": "1 is the centre, 2 leaves it, and 3 or an atom like it attacks. Protons on N, O, S and halogens are free to move, so the names are of the starting forms.", "total_charge": 0, "method": {"search": "A learned potential (OrbMol-v2), with a correction for the solvent that we fitted to DFT, searched at random for the complexes, intermediates and saddles, with protons passing directly or by way of the other molecules. It kept only paths on which the named etchant breaks the named bond, though a water may bind the centre too, and which leave the cluster's other bonds whole. So an attack by another of the molecules, on another bond or on a capping group may be faster. Most of that search ran on a quicker network that we taught to copy the potential, which then refined the lowest. All structures are closed shells, so no path by way of radicals, or of the solid's own electrons and holes, was searched.", "structures_and_vibrations": "B3LYP-D4 in PySCF, in a C-PCM continuum of water with SMD's radii (but at least 2 Å for metals), then converged the lowest candidates, followed each saddle downhill to both its ends by relaxations in short steps, and gave the vibrations, by differences of its forces. Its basis is def2-SVP on H to F, and def2-TZVP on heavier atoms without the main groups' f functions, with diffuse functions on N, chalcogens and halogens. Every structure, vibration and energy here is from DFT or beyond. ", "energies": "Final energies are single points by PySCF, in the def2-TZVPD basis with density fitting, in SMD's continuum of water at 25 °C, with SMD18's radii for Br and I and at least 2 Å for each metal. Elements past Kr have def2's scalar-relativistic core potentials, and there is no other relativity, no spin–orbit coupling and no counterpoise correction. The second continuum is C-PCM, with 1.2 times the van der Waals radii (1.32 Å for H, and at least 2.4 Å for metals) and no surface tensions. The values in a vacuum are on the same structures. There most ions with two or more negative charges don't bind their last electrons, which only the basis holds in. CCSD(T) is a composite estimate of its basis limit in a vacuum, with ωB97M-V's solvation energy added: Hartree–Fock in quadruple zeta, MP2's correlation extrapolated from triple and quadruple zeta (both by PySCF), and Psi4's DLPNO-CCSD(T) less its local MP2 in triple zeta, with its normal cut-offs, but for a tight one on pairs and looser ones on triples. The bases are jun-cc-pV(n+d)Z for H, B to F and Al to Cl, cc-pwCVnZ for the d block, and aug-cc-pwCVnZ less its highest diffuse shell for the heavier p block, with core potentials from Cu on. The d block's outer cores and the heavier p block's d shells are correlated, and other cores are frozen. On 14 small reactions of ours, the local approximation was 0.014 eV (0.6% of their mean size) from canonical CCSD(T) on average, and at most 0.04 eV (3%), and bound every complex a little too weakly.", "charges_and_bond_orders": "Charges, Wiberg's bond orders (both in intrinsic atomic orbitals) and frontier levels are ωB97M-V's in SMD. Atoms are numbered by their lines in that point's own structure, and angles are in degrees.", "free_energies": "A free energy adds to each method's energy the zero-point and thermal terms of a rigid rotor and harmonic oscillator, with Grimme's free-rotor entropy for soft modes, at 1 mol/L. Each state is the lowest arrangement that was found for it, with no symmetry number or entropy of conformers, so values are for one bond. Changes of conformer and of hydrogen bonds, the moves of protons away from an intermediate's centre or within the reactants' and products' complexes, and a metal's uptake of water are all taken to be fast.", "barriers_and_rates": "The barrier is the largest rise in free energy along the path, from the separate reactants, their complex, or any intermediate that is reached before that rise's top. B3LYP-D4, with estimated thermal terms, judges which minima off the path are so reached. But where such a minimum seemed deep enough to raise the barrier, and its way in lay within about 30 kJ/mol of that top, ωB97M-V at 25 °C settles it for all methods. Every method's barrier is along the path that is lowest by ωB97M-V, which needn't be its own lowest. Rates are Eyring's, with no tunnelling or recrossing. The continuum is that of pure water at 25 °C at every temperature, which is a rough stand-in for a hot or concentrated bath, and its own entropy is counted in the energy. Bringing molecules together costs a gas's entropy here, so a barrier from the separate reactants probably grows too fast with temperature, by roughly 15 kJ/mol in 100 K, and these rates give no reliable activation energy."}, "known_errors": "These calculations missed their check against measurements, in every method. On 31 measured rates of molecules in water, ωB97M-V's barriers are 13 kJ/mol (17%) off on average, which is over a hundredfold in rate. It orders 49 of 53 clearly different pairs of molecules' rates rightly, but its differences are about as far off as the measured ones are large. Against 19 etch rates of Si, Ge and their compounds, each taken as one site's barrier, it's 27 kJ/mol (30%) off, and orders only 16 of 21 clear pairs rightly, so it doesn't predict selectivities. Its 22 activation energies are 30 kJ/mol (51%) too low on average. No molecule tested an oxidation, fluoride's attack on Si, or any bond of Si or Ge but Si–O, and nothing tested HfO₂, ZrO₂, a low-k film or any III–V compound but AlN. For Si–Si and Si–H bonds, ωB97M-V's barriers are 4 kJ/mol (5%) off on average against five etch rates of silicon, in baths with no oxidant. In our own tests, three new searches in place of the one, with an earlier and less thorough way of following them up, moved 102 barriers by 4 kJ/mol (6%) on average, 13 of them by over 10, and by at most 26. Converging and vibrating the structures again in a triple-zeta basis on every atom moved 21 smaller cases' barriers by 1.2 kJ/mol (1.4%) on average, and by at most 4. The forces leave out the grid's response. Adding it, on a finer grid, moved 34 structures' free energies by 0.3 kJ/mol on average (0.4% of a typical barrier), and by at most 3.", "separate_reactants": {"about": "The zero of every level is the cluster alone at 1 mol/L, and the etchant together with its waters at 13.8 mol/L, which is pure water's 55.3 shared among such clusters, each in the continuum.", "cluster": {"centre": "Si2", "centre's_charge": -0.2, "centre's_neighbours": [{"atoms": "Si2–Si5", "group": "SiH₃, which leaves", "length_ang": 2.345, "bond_order": 0.99, "charge": 0.43}, {"atoms": "Si2–Si1", "group": "SiH₃", "length_ang": 2.344, "bond_order": 0.99, "charge": 0.43, "angle_from_the_leaving_atom": 109}, {"atoms": "Si2–Si3", "group": "SiH₃", "length_ang": 2.345, "bond_order": 0.99, "charge": 0.43, "angle_from_the_leaving_atom": 109}, {"atoms": "Si2–Si4", "group": "SiH₃", "length_ang": 2.344, "bond_order": 0.99, "charge": 0.43, "angle_from_the_leaving_atom": 109}], "highest_filled_eV": -9.749, "lowest_empty_eV": 0.969}, "etchant_with_its_waters": {"molecules": "4 H₂O", "highest_filled_eV": -11.552}}, "mechanism": "direct: no adduct of the new group was found to lie on the path", "lowest_path_found": [{"point": "the reactants' complex", "molecules": "Si₅H₁₂ + 4 H₂O", "free_energy_at_25_C_kJ_per_mol": {"ωB97M-V": 21.3, "PBE0-D3(BJ)": 21.6, "r²SCAN-D4": 21.6, "LC-ωPBE-D3(BJ)": 21.3, "ωB97M-V in C-PCM": 26.4}, "energy_without_thermal_terms_by_ωB97M-V_kJ_per_mol": -18.9, "centre": "Si2", "centre's_charge": -0.2, "centre's_neighbours": [{"atoms": "Si2–Si5", "group": "SiH₃, which leaves", "length_ang": 2.345, "bond_order": 0.99, "charge": 0.42}, {"atoms": "Si2–Si1", "group": "SiH₃", "length_ang": 2.346, "bond_order": 0.99, "charge": 0.42, "angle_from_the_leaving_atom": 109}, {"atoms": "Si2–Si3", "group": "SiH₃", "length_ang": 2.346, "bond_order": 0.99, "charge": 0.42, "angle_from_the_leaving_atom": 109}, {"atoms": "Si2–Si4", "group": "SiH₃", "length_ang": 2.346, "bond_order": 0.99, "charge": 0.42, "angle_from_the_leaving_atom": 109}]}, {"point": "saddle 1", "what": "Between the two ends of its descents, Si2–O8 forms, Si2–Si5 breaks and H23 moves from O8 to O6.", "unstable_mode_per_cm": "75i", "that_mode_mostly_changes": ["Si2–Si5"], "free_energy_at_25_C_kJ_per_mol": {"ωB97M-V": 155.4, "PBE0-D3(BJ)": 151.0, "r²SCAN-D4": 150.6, "LC-ωPBE-D3(BJ)": 167.7, "ωB97M-V in C-PCM": 168.0}, "energy_without_thermal_terms_by_ωB97M-V_kJ_per_mol": 116.1, "centre": "Si2", "centre's_charge": 0.42, "centre's_neighbours": [{"atoms": "Si2–Si5", "group": "SiH₃, which leaves", "length_ang": 2.933, "bond_order": 0.36, "charge": -0.1}, {"atoms": "Si2–Si1", "group": "SiH₃", "length_ang": 2.336, "bond_order": 0.96, "charge": 0.34, "angle_from_the_leaving_atom": 81}, {"atoms": "Si2–Si3", "group": "SiH₃", "length_ang": 2.402, "bond_order": 0.82, "charge": 0.26, "angle_from_the_leaving_atom": 175}, {"atoms": "Si2–Si4", "group": "SiH₃", "length_ang": 2.339, "bond_order": 0.96, "charge": 0.36, "angle_from_the_leaving_atom": 82}, {"atoms": "Si2–O8", "group": "OH", "length_ang": 1.725, "bond_order": 0.62, "charge": -0.84, "hydrogen_bonds_accepted": 1, "angle_from_the_leaving_atom": 82}], "other_changing_bonds": [{"atoms": "O6–H23", "length_ang": 1.028, "bond_order": 0.65}, {"atoms": "O8–H23", "length_ang": 1.53, "bond_order": 0.18}], "other_imaginary_modes_counted_as_real_per_cm": ["40i"]}, {"point": "intermediate 1", "what": "an intermediate with the bond broken and a new group on the centre", "molecules": "Si₄H₁₀O + SiH₃⁻ + H₃O⁺ + 2 H₂O", "free_energy_at_25_C_kJ_per_mol": {"ωB97M-V": 141.0, "PBE0-D3(BJ)": 137.5, "r²SCAN-D4": 133.8, "LC-ωPBE-D3(BJ)": 153.9, "ωB97M-V in C-PCM": 155.5}, "energy_without_thermal_terms_by_ωB97M-V_kJ_per_mol": 105.6, "centre": "Si2", "centre's_charge": 0.47, "centre's_neighbours": [{"atoms": "Si2–Si5", "group": "SiH₃, which leaves", "length_ang": 3.993, "bond_order": 0.03, "charge": -0.2}, {"atoms": "Si2–Si1", "group": "SiH₃", "length_ang": 2.345, "bond_order": 0.98, "charge": 0.4, "angle_from_the_leaving_atom": 156}, {"atoms": "Si2–Si3", "group": "SiH₃", "length_ang": 2.356, "bond_order": 0.96, "charge": 0.37, "angle_from_the_leaving_atom": 79}, {"atoms": "Si2–Si4", "group": "SiH₃", "length_ang": 2.355, "bond_order": 0.95, "charge": 0.35, "angle_from_the_leaving_atom": 86}, {"atoms": "Si2–O6", "group": "OH", "length_ang": 1.687, "bond_order": 0.72, "charge": -0.87, "hydrogen_bonds_accepted": 1, "angle_from_the_leaving_atom": 50}], "imaginary_modes_counted_as_real_per_cm": ["11i"]}, {"point": "saddle 2", "what": "Between the two ends of its descents, H22 moves from O6 to Si5 and H23 moves from O9 to O6.", "unstable_mode_per_cm": "757i", "that_mode_mostly_changes": ["Si5–H22", "O6–H22"], "free_energy_at_25_C_kJ_per_mol": {"ωB97M-V": 138.6, "PBE0-D3(BJ)": 132.0, "r²SCAN-D4": 124.6, "LC-ωPBE-D3(BJ)": 148.7, "ωB97M-V in C-PCM": 151.5}, "energy_without_thermal_terms_by_ωB97M-V_kJ_per_mol": 111.5, "note": "By ωB97M-V, with the thermal terms, it lies under a neighbouring minimum, and so is no barrier from that side.", "centre": "Si2", "centre's_charge": 0.48, "centre's_neighbours": [{"atoms": "Si2–Si5", "group": "SiH₃, which leaves", "length_ang": 3.981, "bond_order": 0, "charge": -0.08}, {"atoms": "Si2–Si1", "group": "SiH₃", "length_ang": 2.346, "bond_order": 0.97, "charge": 0.39, "angle_from_the_leaving_atom": 154}, {"atoms": "Si2–Si3", "group": "SiH₃", "length_ang": 2.356, "bond_order": 0.96, "charge": 0.36, "angle_from_the_leaving_atom": 80}, {"atoms": "Si2–Si4", "group": "SiH₃", "length_ang": 2.356, "bond_order": 0.95, "charge": 0.34, "angle_from_the_leaving_atom": 89}, {"atoms": "Si2–O6", "group": "OH", "length_ang": 1.673, "bond_order": 0.75, "charge": -0.9, "hydrogen_bonds_accepted": 1, "angle_from_the_leaving_atom": 47}], "other_changing_bonds": [{"atoms": "Si5–H22", "length_ang": 1.934, "bond_order": 0.43}, {"atoms": "O6–H22", "length_ang": 1.151, "bond_order": 0.48}, {"atoms": "O6–H23", "length_ang": 1.46, "bond_order": 0.23}, {"atoms": "O9–H23", "length_ang": 1.052, "bond_order": 0.6}], "other_imaginary_modes_counted_as_real_per_cm": ["29i"]}, {"point": "the products' complex", "molecules": "Si₄H₁₀O + SiH₄ + 3 H₂O", "free_energy_at_25_C_kJ_per_mol": {"ωB97M-V": -18.6, "PBE0-D3(BJ)": 1.0, "r²SCAN-D4": -10.8, "LC-ωPBE-D3(BJ)": -7.8, "ωB97M-V in C-PCM": -18.0}, "energy_without_thermal_terms_by_ωB97M-V_kJ_per_mol": -53.9, "centre": "Si2", "centre's_charge": 0.49, "centre's_neighbours": [{"atoms": "Si2–Si5", "group": "SiH₄, which leaves", "length_ang": 4.135, "bond_order": 0, "charge": 0.57}, {"atoms": "Si2–Si1", "group": "SiH₃", "length_ang": 2.357, "bond_order": 0.95, "charge": 0.35}, {"atoms": "Si2–Si3", "group": "SiH₃", "length_ang": 2.355, "bond_order": 0.96, "charge": 0.36}, {"atoms": "Si2–Si4", "group": "SiH₃", "length_ang": 2.347, "bond_order": 0.97, "charge": 0.39}, {"atoms": "Si2–O7", "group": "OH", "length_ang": 1.675, "bond_order": 0.74, "charge": -0.88, "hydrogen_bonds_accepted": 1}]}], "barrier": {"at_25_C_kJ_per_mol": {"ωB97M-V": 155.4, "PBE0-D3(BJ)": 151.0, "r²SCAN-D4": 150.6, "LC-ωPBE-D3(BJ)": 167.7, "ωB97M-V in C-PCM": 168.0}, "range_over_the_methods_kJ_per_mol": 17.4, "that_range_as_percent_of_ωB97M-V's_barrier": 11, "by_ωB97M-V_it_runs": "from the separate reactants to saddle 1", "its_parts_by_ωB97M-V_kJ_per_mol": {"energy_in_a_vacuum": 194.3, "the_continuum": -78.2, "zero_point_energy": -3.3, "thermal_enthalpy": 1.3, "minus_T_times_entropy": 41.3}, "the_same_rise_by_the_structures'_B3LYP-D4_kJ_per_mol": 169.2}, "rates": [{"celsius": 25, "barrier_by_ωB97M-V_kJ_per_mol": 155.4, "log10_of_the_rate_per_second_in_pure_water": {"ωB97M-V": -14.4, "PBE0-D3(BJ)": -13.7, "r²SCAN-D4": -13.6, "LC-ωPBE-D3(BJ)": -16.6, "ωB97M-V in C-PCM": -16.6}}, {"celsius": 80, "barrier_by_ωB97M-V_kJ_per_mol": 163.5, "log10_of_the_rate_per_second_in_pure_water": {"ωB97M-V": -11.3, "PBE0-D3(BJ)": -10.7, "r²SCAN-D4": -10.6, "LC-ωPBE-D3(BJ)": -13.1, "ωB97M-V in C-PCM": -13.2}}, {"celsius": 160, "barrier_by_ωB97M-V_kJ_per_mol": 175.4, "log10_of_the_rate_per_second_in_pure_water": {"ωB97M-V": -8.2, "PBE0-D3(BJ)": -7.7, "r²SCAN-D4": -7.6, "LC-ωPBE-D3(BJ)": -9.7, "ωB97M-V in C-PCM": -9.7}}], "another_path": {"mechanism": "direct: no adduct of the new group was found to lie on the path", "points": ["the reactants' complex", {"point": "saddle 3", "what": "Between the two ends of its descents, Si2–O8 forms, Si2–Si5 breaks and H26 moves from O8 to Si5.", "unstable_mode_per_cm": "79i", "that_mode_mostly_changes": ["Si2–Si5"], "free_energy_at_25_C_kJ_per_mol": {"ωB97M-V": 156.6, "PBE0-D3(BJ)": 151.8, "r²SCAN-D4": 151.8, "LC-ωPBE-D3(BJ)": 168.6, "ωB97M-V in C-PCM": 171.0}, "energy_without_thermal_terms_by_ωB97M-V_kJ_per_mol": 113.8, "centre": "Si2", "centre's_charge": 0.42, "centre's_neighbours": [{"atoms": "Si2–Si5", "group": "SiH₃, which leaves", "length_ang": 2.941, "bond_order": 0.36, "charge": -0.11}, {"atoms": "Si2–Si1", "group": "SiH₃", "length_ang": 2.336, "bond_order": 0.96, "charge": 0.34, "angle_from_the_leaving_atom": 80}, {"atoms": "Si2–Si3", "group": "SiH₃", "length_ang": 2.338, "bond_order": 0.96, "charge": 0.36, "angle_from_the_leaving_atom": 82}, {"atoms": "Si2–Si4", "group": "SiH₃", "length_ang": 2.4, "bond_order": 0.83, "charge": 0.27, "angle_from_the_leaving_atom": 175}, {"atoms": "Si2–O8", "group": "OH", "length_ang": 1.725, "bond_order": 0.62, "charge": -0.84, "hydrogen_bonds_accepted": 1, "angle_from_the_leaving_atom": 82}]}, "the products' complex"], "barrier_at_25_C_kJ_per_mol": {"ωB97M-V": 156.6, "PBE0-D3(BJ)": 151.8, "r²SCAN-D4": 151.8, "LC-ωPBE-D3(BJ)": 168.6, "ωB97M-V in C-PCM": 171.0}}, "net_reaction": {"about": "That bond's reaction with the neutral reagent, between separate molecules in the continuum with no explicit water, each at 1 mol/L but for water, which is pure. Against eight measured equilibria, ωB97M-V's net reactions are 28 kJ/mol (109%) too favourable for the four in which HF replaces a borate's OH, and 6 (47%) off on average for the rest.", "smiles": "O + [SiH3][Si]([SiH3])([SiH3])[SiH3] >> O[Si]([SiH3])([SiH3])[SiH3] + [SiH4]", "free_energy_at_25_C_kJ_per_mol": {"ωB97M-V": -47.2, "PBE0-D3(BJ)": -25.9, "r²SCAN-D4": -39.5, "LC-ωPBE-D3(BJ)": -32.0, "CCSD(T)": -39.0, "ωB97M-V in C-PCM": -51.3}, "energy_without_thermal_terms_by_ωB97M-V_kJ_per_mol": -28.8}, "other_saddles_or_held_points": {"about": "These are the structures' own B3LYP-D4 energies, with no thermal terms, above the reactants' complex. None is on the paths above.", "list": [{"between": ["the reactants' complex", "an adduct"], "is_a_saddle": true, "energy_kJ_per_mol": 109.3, "changing_bonds_ang": ["Si–O 1.93", "O–H 1.28", "O–H 1.03", "O–H 1.55", "O–H 1.15"]}]}, "starts_in_the_search": 9003, "series": ["Si–SiH₃, with H or SiH₃ on the centre, in which what changes is the number of SiH₃ groups on the centre", "Si–SiH₃, with OH or SiH₃ on the centre, in which what changes is the number of SiH₃ groups on the centre", "Si–SiH₃, with F or SiH₃ on the centre, in which what changes is the number of SiH₃ groups on the centre", "Si–SiH₃, with SiH₃ or OSiH₃ on the centre, in which what changes is the number of OSiH₃ groups on the centre", "Si(SiH₃)₃–SiH₃ with each etchant"], "structures_ang": {"the separate cluster": ["Si -1.645 -0.179 1.660", "Si 0.002 0.001 0.002", "Si -0.176 2.089 -1.051", "Si 2.125 -0.210 0.975", "Si -0.302 -1.699 -1.583", "H -1.563 -1.501 2.335", "H -2.999 -0.040 1.061", "H -1.471 0.885 2.684", "H 0.858 2.225 -2.111", "H 0.011 3.185 -0.065", "H -1.516 2.241 -1.677", "H 2.344 0.861 1.983", "H 2.256 -1.527 1.652", "H 3.184 -0.105 -0.063", "H -1.643 -1.584 -2.216", "H 0.732 -1.605 -2.648", "H -0.197 -3.035 -0.939"], "the reactants' complex": ["Si 3.926 -0.441 -1.293", "Si 1.606 -0.479 -0.950", "Si 1.195 -0.084 1.326", "Si 0.633 1.095 -2.392", "Si 0.800 -2.611 -1.498", "O -2.664 -0.249 -0.278", "O -1.430 2.113 0.386", "O -2.123 1.785 3.011", "O -3.137 -0.697 2.393", "H 4.485 0.894 -0.949", "H 4.596 -1.461 -0.442", "H 4.248 -0.729 -2.716", "H 2.105 -0.951 2.122", "H -0.202 -0.419 1.694", "H 1.470 1.331 1.685", "H -0.838 0.924 -2.485", "H 0.937 2.482 -1.953", "H 1.207 0.904 -3.752", "H 1.427 -3.652 -0.640", "H 1.085 -2.938 -2.921", "H -0.674 -2.663 -1.294", "H -1.845 1.284 0.043", "H -2.070 -0.939 -0.610", "H -1.831 1.995 2.088", "H -1.854 2.831 -0.107", "H -1.304 1.726 3.527", "H -2.807 0.181 2.712", "H -4.075 -0.721 2.636", "H -2.867 -0.509 0.655"], "saddle 1": ["Si -1.384 -2.133 0.192", "Si -0.945 0.042 -0.539", "Si 1.022 -0.298 -1.876", "Si -2.473 0.730 -2.171", "Si -3.206 0.592 1.245", "O 2.079 0.796 1.640", "O 2.311 -1.766 1.727", "O -0.169 1.193 0.485", "O 3.951 1.751 0.142", "H -0.669 -3.186 -0.594", "H -2.839 -2.440 0.126", "H -0.949 -2.297 1.607", "H 1.599 0.935 -2.499", "H 2.166 -0.962 -1.175", "H 0.672 -1.204 -3.013", "H -3.694 -0.120 -2.142", "H -1.924 0.666 -3.560", "H -2.891 2.142 -1.947", "H -3.523 1.970 1.797", "H -3.313 -0.233 2.511", "H -4.524 0.257 0.588", "H 2.205 -0.218 1.688", "H 1.175 0.968 1.182", "H 3.995 2.721 0.178", "H 3.094 -2.080 2.207", "H 2.423 -2.093 0.819", "H -0.807 1.545 1.137", "H 2.812 1.180 1.041", "H 3.806 1.542 -0.795"], "intermediate 1": ["Si -0.951 -2.978 -1.069", "Si -0.748 -1.136 0.368", "Si -1.670 -1.672 2.469", "Si -1.907 0.720 -0.501", "Si 1.159 1.476 2.709", "O 0.898 -0.793 0.502", "O 0.789 -0.071 -3.610", "O 1.582 2.840 -0.694", "O 2.069 0.421 -1.422", "H -0.306 -4.184 -0.483", "H -0.316 -2.704 -2.386", "H -2.392 -3.273 -1.293", "H -2.042 -0.463 3.247", "H -0.712 -2.479 3.271", "H -2.904 -2.482 2.262", "H -3.363 0.415 -0.570", "H -1.719 1.909 0.371", "H -1.442 1.070 -1.870", "H 2.282 1.671 3.716", "H 1.276 2.843 2.026", "H -0.016 1.815 3.609", "H 1.075 -0.104 1.277", "H 1.625 -0.127 -0.672", "H -0.068 0.387 -3.581", "H 0.560 -1.014 -3.649", "H 2.310 3.464 -0.846", "H 1.464 2.818 0.278", "H 1.560 0.228 -2.288", "H 1.910 1.403 -1.172"], "saddle 2": ["Si -0.918 -2.989 -1.052", "Si -0.766 -1.123 0.364", "Si -1.678 -1.689 2.461", "Si -2.025 0.659 -0.524", "Si 1.163 1.486 2.669", "O 0.842 -0.689 0.510", "O 0.754 -0.048 -3.595", "O 1.754 2.908 -0.713", "O 2.045 0.422 -1.392", "H -0.207 -4.160 -0.471", "H -0.319 -2.700 -2.384", "H -2.345 -3.358 -1.253", "H -1.987 -0.494 3.290", "H -0.744 -2.559 3.225", "H -2.948 -2.440 2.253", "H -3.466 0.291 -0.597", "H -1.897 1.868 0.336", "H -1.573 1.024 -1.894", "H 2.242 1.470 3.731", "H 1.453 2.850 2.052", "H -0.042 1.855 3.505", "H 1.007 0.079 1.351", "H 1.550 -0.086 -0.615", "H -0.116 0.385 -3.556", "H 0.552 -0.996 -3.655", "H 2.531 3.466 -0.879", "H 1.645 2.908 0.258", "H 1.534 0.246 -2.254", "H 1.961 1.414 -1.171"], "the products' complex": ["Si -0.968 1.068 -2.340", "Si -0.002 -0.590 -0.972", "Si 2.221 -0.922 -1.676", "Si -1.226 -2.582 -1.176", "Si 2.068 -1.694 2.434", "O -1.570 3.348 0.994", "O -0.107 -0.130 0.635", "O 0.935 2.261 1.124", "O -2.612 0.825 1.379", "H -0.906 0.655 -3.769", "H -0.247 2.361 -2.194", "H -2.393 1.290 -1.976", "H 2.841 -2.119 -1.050", "H 2.221 -1.114 -3.152", "H 3.060 0.264 -1.357", "H -0.635 -3.667 -0.348", "H -1.224 -3.016 -2.599", "H -2.635 -2.375 -0.745", "H 1.372 -2.684 1.579", "H 1.107 -1.045 3.357", "H 3.102 -2.398 3.236", "H -2.050 2.488 1.083", "H -1.778 3.663 0.101", "H 0.348 0.728 0.875", "H -1.772 0.368 1.143", "H 2.735 -0.673 1.593", "H 0.077 2.758 1.098", "H 1.285 2.394 2.018", "H -3.249 0.537 0.707"], "saddle 3": ["Si 1.081 2.246 -0.179", "Si 0.929 0.016 0.503", "Si 2.906 -0.712 1.516", "Si 1.024 -1.118 -1.610", "Si 0.553 1.348 3.098", "O -2.658 -0.624 -0.569", "O -2.265 1.343 -2.186", "O -0.584 -0.694 0.930", "O -2.749 -2.789 -1.968", "H 1.938 3.046 0.738", "H -0.276 2.864 -0.190", "H 1.626 2.410 -1.562", "H 3.760 -1.544 0.614", "H 3.730 0.446 1.957", "H 2.614 -1.550 2.713", "H 2.349 -0.842 -2.245", "H 0.899 -2.608 -1.551", "H 0.002 -0.672 -2.609", "H -0.219 2.652 3.094", "H 1.868 1.814 3.676", "H -0.058 0.682 4.318", "H -2.688 -1.487 -1.115", "H -2.513 0.158 -1.213", "H -2.093 2.163 -1.694", "H -1.441 1.168 -2.672", "H -0.841 -0.407 1.829", "H -1.834 -0.666 0.043", "H -3.201 -3.513 -1.504", "H -1.862 -3.131 -2.163"]}, "run_times": ["search by a learned potential (OrbMol-v2) plus a model of solvation (29 atoms): 767 s on 32 vCPUs (AMD EPYC).", "convergence of saddles, with the descents to their ends, by B3LYP-D4 in C-PCM water, in PySCF, 9 runs (29 atoms): 166 to 2,314 s each on 8 vCPUs (AMD EPYC, Intel Xeon).", "relaxation of the lowest candidates by B3LYP-D4 in C-PCM water, in PySCF, 5 runs (17 to 29 atoms): 21 to 570 s each on 8 vCPUs (AMD EPYC, Intel Xeon).", "vibrations by B3LYP-D4 in C-PCM water, in PySCF, 6 runs (29 atoms): 441 to 699 s each on 32 vCPUs (AMD EPYC, Intel Xeon).", "search by a learned potential (OrbMol-v2) plus a model of solvation, 3 runs (12 to 17 atoms): 20 to 287 s each on 16 vCPUs (AMD EPYC).", "vibrations by B3LYP-D4 in C-PCM water, in PySCF, 2 runs (15 to 17 atoms): 125 to 277 s each on 16 vCPUs (AMD EPYC).", "relaxation of the lowest candidates by B3LYP-D4 in C-PCM water, in PySCF, 4 runs (3 to 15 atoms): 15 to 133 s each on 4 vCPUs (AMD EPYC).", "vibrations by B3LYP-D4 in C-PCM water, in PySCF, 3 runs (3 to 12 atoms): 7 to 235 s each on 4 vCPUs (AMD EPYC, Intel Xeon).", "search by a learned potential (OrbMol-v2) plus a model of solvation, 2 runs (3 to 5 atoms): 10 to 16 s each on 4 vCPUs (AMD EPYC).", "def2-TZVPD single points in PySCF, in four functionals in SMD water, and in ωB97M-V also in C-PCM and a vacuum, 11 runs (3 to 29 atoms): 18 to 1,161 s each on 4 vCPUs (AMD EPYC, Intel Xeon)."]}